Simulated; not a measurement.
{"formula": "YbAu2Si2", "space_group": "I4/mmm", "property": "surface energy and work function", "of": {"face": "(0 0 1)", "termination": "half a plane of Au, with Si at 1.38 Å beneath it as cut"}, "method": {"name": "r²SCAN on a slab", "program": "dft", "known_error": "In our r²SCAN tests, work functions were 0.2 eV too low on average and up to 0.7 (37 faces of 16 crystals), and five elements' mean surface energies within 21% of measurement; compounds' are untested."}, "notes": ["The surface stress is rough: in our test on one face of a metal, it went from 0.8 to 1.9 N/m with the mesh and the thickness.", "The cut leaves half of one plane on each side, and a face that ends in a whole plane can have very different values.", "The cut breaks 21.8 Au–Si (2.55 Å), 21.8 Yb–Au (3.31 Å) and 10.9 Au–Au (3.03 Å) bonds per nm², for the two new faces together.", "The slab is bare and stoichiometric. A learned potential (PET-OMat) chose its cut and starting positions, from which r²SCAN relaxed it. A reconstruction may have been missed, and no other thickness was tried.", "The values leave out spin–orbit coupling.", "The remaining notes are on the crystal's structure and ground state.", "r²SCAN binds trivalent Yb too weakly, by about 0.6 eV for each Yb atom beyond its usual error, and divalent YbCl₂ by 0.4, in our tests against measurement. It also puts Yb's filled 4f levels too high, which narrows the gap of a compound of divalent Yb or closes it."], "caution": "The crystal's structure or ground state is in some doubt; see the notes after the results.", "values": {"surface_energy_J_per_m2": 1.15, "work_function_eV": 4.57, "tensile_surface_stress_averaged_over_directions_N_per_m": 0.9, "outer_atoms_move_out_from_slab_middle_A": {"Au": -0.52}}, "structure": {"cell": {"a": 4.281, "c": 10.079}, "sites": [["Yb", "2a", 0, 0, 0], ["Au", "4d", 0, 0.5, 0.25], ["Si", "4e", 0, 0, 0.3868]], "relaxed_in": "r²SCAN", "starting_structure": "a calculated one from the Materials Project", "slab": {"atoms": 30, "thickness_A": 15.1, "surface_cell": {"a": 6.05, "b": 6.05, "gamma": 90.0}}}, "ground_state": {"method": "r²SCAN", "program": "dft", "energy_above_hull_meV_per_atom": 0, "magnetic_order": "none"}, "notes_on_the_results": {"notes": ["The remaining notes are on the crystal's structure and ground state.", "Spin–orbit coupling takes the ground state's density of states at the Fermi level from 0.41 to 0.60 per eV per atom. So large a change may come from a sharp peak, and is then unreliable."]}, "run_times": {"this_property": ["The learned potential PET-OMat, first guess at the structure, which DFT may not use (5 atoms): 6 s on 4 vCPUs (AMD EPYC).", "The learned potential PET-OMat, screening and relaxations of candidate slabs, 3 runs (at most 112 atoms): from 35 s (1 face) to 4.1 min (12 faces) on 16 vCPUs (AMD EPYC), summing to 5.7 min.", "r²SCAN relaxation in a fixed cell, 4 runs (cell with vacuum): from 35 s (30 atoms, 36 k-points, 5 steps) to 88 s (40 atoms, 36 k-points, 6 steps) on 16 vCPUs (AMD EPYC), summing to 4.2 min.", "r²SCAN single point, 6 runs: from 20 s (10 atoms, 1,053 k-points) to 1.9 min (20 atoms, 169 k-points, cell with vacuum) on 16 vCPUs (AMD EPYC), summing to 5.6 min.", "r²SCAN single point, 2 runs (5 atoms): 51 s (2,873 k-points) and 54 s (2,275 k-points) on 4 vCPUs (AMD EPYC).", "Together these used 4.3 vCPU-hours.", "These runs were for 4 cuts of its faces together."]}}